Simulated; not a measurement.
{"material": "amorphous SiO₂/largely crystalline HfO₂ with an oxide layer of Rb, at 10.9×10¹⁴ cations/cm²", "family": "thinner and thicker dipole layers between amorphous silica and largely crystalline hafnia", "design": {"dopant": "Rb", "codopant": null, "share": 50, "cations": 12}, "added_cations_1e14_per_cm2": {"Rb": 10.88}, "method": "Learned potentials made this structure. NEP89 quenched the two films, and PET-MAD relaxed them, and then, with every mass set to 25 u, melted the middle of the stack at 5000 K, held it at 3200 K for 4.5 ps, cooled it to 1400 K in 9 ps and then to 100 K, and relaxed it. r²SCAN at 500 eV (PAW, Γ point, dipole correction) then relaxed it for up to 12 steps, towards 0.12 eV/Å. Atoms tagged 0 stayed where the potentials put them, and those tagged 2 moved as one body. The undoped stacks' and crystalline oxides' values were calculated beforehand in the DFT code, with the same PAW files. A threshold shift is the vacuum step of a blank, which is the same stack with a layer of HfO₂, less this stack's. The blank's layer has as many cations as this one. What HSE06 adds to the blank is taken from a blank with eight. No cell was tested for whether bonds still join the silica to the hafnia.", "check_against_measurements": "At this dose the method failed its check. With La, Al and Y, mean shifts from the blank were 0.37 V off, where predicting no shift gives 0.29, though the three came out in the measured order. From the stack with no layer, which wasn't the check's zero, they were 0.20 V off. The measured values were interpolated or scaled from other doses, and the other elements and quantities are unchecked at this one. No measured shift was compared for Rb.", "limits": "There is no silicon channel, gate metal or fixed charge, and the layer was put at the interface by hand. The potentials have no explicit long-range electrostatics. PET-MAD's energies favour large dipoles more than r²SCAN's do, so it probably exaggerates differences between layers. The slab's free faces can set its gap. The melt's height is fixed by an assumed volume for each oxide, which the added thickness mostly repeats.", "note": "This is one small glass. Its step scatters from glass to glass by 0.6 to 1.2 V, depending on the layer, so only the mean of many is a prediction. A state's shares are as the DFT code divides it among the atoms, and another division would give other shares.", "zero_of_the_shifts": "The blank only adds HfO₂ to HfO₂, which should shift nothing, yet its vacuum step lies 0.41 ± 0.05 V from that of the stack with no layer, for an unknown cause. So the zero of these shifts is unsure by about that much, and those from the blank were mostly more negative than the measured ones.", "threshold_shift_of_all_cells_V": {"mean": -2.973, "standard_error": 0.124, "cells": 98, "mean_from_the_stack_with_no_layer": -2.576}, "left_out_of_the_mean_because": "the gap was under 0.2 eV", "r2SCAN": {"vacuum_step_hafnia_less_silica_eV": 3.589, "slab_gap_eV": 0.163, "highest_filled_state_shares": {"O": 0.92, "Si": 0.0, "Hf": 0.04, "Rb": 0.04}, "lowest_empty_state_shares": {"O": 0.68, "Si": 0.28, "Hf": 0.0, "Rb": 0.04}, "threshold_shift_V": -5.026, "largest_force_left_eV_per_angstrom": 0.16, "dopants": {"Rb": {"effective_coordination_number": 4.25, "oxygen_bond_angstrom": 2.775, "share_of_its_oxygens_on_Si": 0.59, "share_of_its_oxygens_on_Hf": 0.41}}, "Si_O_Si_bridges": 46, "oxygens_on_one_Si": 4, "O_O_bonds": 0}, "structure_from_the_learned_potentials": {"cell_angstrom": [10.5, 10.5, 31.0], "elements": "O O O O Si O Si O O O O O Si O O Si Si Si O Si Si O O O Si O Si O O Si O O O Si O O O O O Si Si O O Si O O O O O Si Si O O O O O O Si Si O Si O O O Si Si O O Si O O Si O Hf Hf O O O O O O O O O O O O Hf O O Hf Hf O O O Hf Hf O O Hf O Hf Hf O Hf Hf Hf Hf O O Hf O Hf O O O O O O O O O O Hf O O O O Hf Hf Hf Hf O O O O Hf O Hf O O Hf O O Rb O Rb Rb O O Rb Rb Rb O Rb Rb Rb Rb Rb O Rb O", "tags": "010011110010000101000110111100010010000011101100100010111111000110101101212112222211122112221222111211121121112222121111211121222112122222212111111111111111111111", "positions_angstrom": [[7.958, 3.794, 7.723], [5.996, 8.313, 10.11], [5.118, 6.359, 5.423], [9.864, 5.05, 6.172], [2.849, 9.776, 9.627], [1.224, 2.083, 11.948], [0.351, 3.189, 12.877], [8.85, 9.863, 12.36], [9.252, 0.925, 7.875], [0.346, 1.408, 5.742], [5.068, 1.697, 10.642], [6.62, 9.999, 7.737], [1.799, 3.466, 8.686], [5.679, 4.941, 7.512], [5.818, 0.955, 5.564], [0.433, 6.446, 12.033], [1.825, 1.175, 6.419], [5.764, 8.475, 11.737], [1.164, 7.209, 6.63], [4.845, 2.131, 6.115], [5.746, 4.946, 5.879], [6.064, 3.816, 9.761], [7.148, 1.492, 12.398], [1.703, 10.051, 6.425], [0.846, 1.534, 10.457], [5.613, 10.074, 11.885], [8.59, 8.249, 12.21], [4.478, 7.682, 12.309], [5.318, 7.782, 7.753], [0.31, 5.913, 7.204], [3.46, 8.271, 6.078], [8.584, 0.648, 14.647], [8.858, 8.914, 8.904], [5.643, 9.071, 8.686], [2.724, 9.29, 13.677], [2.117, 8.838, 8.503], [7.311, 4.863, 5.414], [4.976, 3.59, 5.363], [1.847, 2.175, 7.707], [2.095, 8.552, 6.905], [9.538, 7.514, 9.533], [0.352, 7.037, 10.471], [7.448, 0.464, 9.981], [9.296, 1.217, 6.245], [0.178, 4.812, 12.227], [3.301, 3.566, 9.387], [4.357, 10.012, 9.004], [9.771, 6.56, 8.229], [8.459, 7.436, 10.765], [6.4, 3.652, 8.196], [5.002, 7.804, 6.153], [8.697, 2.614, 5.669], [1.909, 6.928, 12.536], [8.28, 0.032, 5.696], [10.066, 0.552, 10.244], [7.029, 7.977, 12.675], [2.76, 8.907, 10.972], [8.874, 0.07, 9.211], [6.352, 0.838, 11.144], [9.765, 7.303, 12.901], [6.719, 10.214, 6.1], [3.318, 1.574, 5.841], [5.481, 2.404, 7.625], [0.657, 2.982, 9.725], [8.56, 0.943, 13.113], [8.514, 4.124, 6.227], [2.146, 0.693, 9.937], [6.064, 8.851, 5.475], [4.608, 3.283, 10.442], [0.984, 3.26, 14.302], [1.253, 4.799, 7.936], [2.906, 8.28, 12.501], [6.25, 2.437, 23.813], [8.86, 9.441, 21.439], [7.715, 2.435, 25.206], [2.583, 7.987, 21.055], [10.108, 4.195, 21.928], [0.997, 5.938, 23.817], [0.997, 9.442, 23.813], [1.0, 2.44, 23.823], [8.973, 9.45, 23.616], [3.761, 7.691, 25.572], [1.272, 7.637, 18.203], [9.962, 2.432, 19.891], [7.708, 9.446, 19.7], [6.567, 4.183, 25.635], [3.724, 9.452, 23.617], [0.816, 0.869, 20.073], [7.361, 5.811, 19.84], [3.759, 4.189, 25.583], [5.137, 7.686, 24.107], [7.72, 5.934, 25.205], [4.851, 2.207, 19.925], [1.322, 7.69, 25.625], [8.975, 2.438, 23.624], [5.131, 0.688, 24.105], [6.064, 4.167, 19.969], [5.083, 9.428, 19.909], [1.081, 0.685, 18.154], [10.381, 0.69, 24.108], [4.913, 0.688, 22.056], [6.434, 7.722, 19.742], [3.915, 9.436, 21.525], [6.572, 7.685, 25.631], [3.664, 6.142, 21.464], [6.408, 0.685, 19.728], [7.72, 9.439, 25.202], [3.652, 2.238, 21.453], [10.201, 0.743, 21.974], [2.608, 0.365, 20.918], [2.469, 5.938, 25.202], [6.247, 9.437, 23.817], [2.468, 2.439, 25.211], [9.007, 4.189, 25.579], [2.003, 2.75, 20.449], [1.316, 0.687, 25.635], [7.687, 0.676, 21.526], [10.452, 9.417, 20.092], [6.497, 7.687, 17.814], [5.685, 4.238, 18.103], [9.006, 0.687, 25.581], [10.189, 7.618, 21.98], [4.53, 4.184, 21.752], [8.665, 5.894, 21.482], [6.564, 0.688, 25.631], [4.934, 7.7, 22.066], [3.758, 0.69, 25.579], [1.319, 4.191, 25.637], [10.384, 7.69, 24.104], [8.656, 2.489, 21.489], [0.86, 7.469, 20.087], [10.383, 4.187, 24.111], [0.93, 4.169, 17.982], [8.974, 5.94, 23.62], [9.012, 7.691, 25.573], [3.727, 5.935, 23.619], [2.468, 9.442, 25.201], [3.724, 2.442, 23.625], [5.132, 4.184, 24.111], [9.956, 5.956, 19.855], [6.248, 5.933, 23.82], [0.641, 4.194, 19.867], [7.686, 7.713, 21.524], [7.51, 4.184, 21.779], [3.623, 1.652, 13.223], [9.411, 2.35, 12.731], [7.92, 5.524, 17.317], [0.859, 0.51, 15.299], [6.471, 0.692, 17.841], [2.011, 5.607, 20.477], [7.238, 4.576, 12.242], [3.34, 2.621, 17.752], [0.875, 5.678, 15.895], [4.406, 4.007, 11.8], [9.358, 9.12, 17.657], [8.767, 2.185, 17.423], [3.824, 6.082, 17.608], [3.208, 9.506, 17.926], [3.635, 6.315, 9.72], [4.861, 6.217, 19.941], [6.342, 9.591, 15.813], [7.382, 2.574, 19.806]]}, "structure_after_r2SCAN": {"cell_angstrom": [10.5, 10.5, 31.0], "elements": "O O O O Si O Si O O O O O Si O O Si Si Si O Si Si O O O Si O Si O O Si O O O Si O O O O O Si Si O O Si O O O O O Si Si O O O O O O Si Si O Si O O O Si Si O O Si O O Si O Hf Hf O O O O O O O O O O O O Hf O O Hf Hf O O O Hf Hf O O Hf O Hf Hf O Hf Hf Hf Hf O O Hf O Hf O O O O O O O O O O Hf O O O O Hf Hf Hf Hf O O O O Hf O Hf O O Hf O O Rb O Rb Rb O O Rb Rb Rb O Rb Rb Rb Rb Rb O Rb O", "tags": "010011110010000101000110111100010010000011101100100010111111000110101101212112222211122112221222111211121121112222121111211121222112122222212111111111111111111111", "positions_angstrom": [[7.958, 3.794, 7.723], [6.008, 8.324, 10.096], [5.118, 6.359, 5.423], [9.864, 5.05, 6.172], [2.851, 9.774, 9.639], [1.226, 2.101, 11.909], [0.401, 3.196, 12.89], [8.832, 9.881, 12.328], [9.252, 0.925, 7.875], [0.346, 1.408, 5.742], [5.035, 1.684, 10.623], [6.62, 9.999, 7.737], [1.799, 3.466, 8.686], [5.679, 4.941, 7.512], [5.818, 0.955, 5.564], [0.447, 6.452, 12.038], [1.825, 1.175, 6.419], [5.796, 8.486, 11.74], [1.164, 7.209, 6.63], [4.845, 2.131, 6.115], [5.746, 4.946, 5.879], [6.06, 3.797, 9.752], [7.218, 1.609, 12.232], [1.703, 10.051, 6.425], [0.838, 1.532, 10.452], [5.676, 10.088, 11.872], [8.602, 8.266, 12.217], [4.508, 7.666, 12.255], [5.318, 7.782, 7.753], [0.31, 5.913, 7.204], [3.46, 8.271, 6.078], [8.168, 0.629, 14.604], [8.858, 8.914, 8.904], [5.643, 9.071, 8.686], [2.85, 9.269, 13.692], [2.117, 8.838, 8.503], [7.311, 4.863, 5.414], [4.976, 3.59, 5.363], [1.847, 2.175, 7.707], [2.095, 8.552, 6.905], [9.541, 7.511, 9.55], [0.359, 7.04, 10.456], [7.416, 0.466, 9.916], [9.296, 1.217, 6.245], [0.174, 4.822, 12.192], [3.299, 3.565, 9.37], [4.357, 10.012, 9.004], [9.771, 6.56, 8.229], [8.46, 7.442, 10.761], [6.4, 3.652, 8.196], [5.002, 7.804, 6.153], [8.697, 2.614, 5.669], [1.94, 6.937, 12.481], [8.28, 0.032, 5.696], [10.046, 0.567, 10.237], [7.045, 7.955, 12.661], [2.78, 8.913, 10.971], [8.86, 0.066, 9.221], [6.35, 0.862, 11.113], [9.786, 7.325, 12.88], [6.719, 10.214, 6.1], [3.318, 1.574, 5.841], [5.481, 2.404, 7.625], [0.637, 2.967, 9.682], [8.489, 0.954, 13.126], [8.514, 4.124, 6.227], [2.116, 0.682, 9.892], [6.064, 8.851, 5.475], [4.6, 3.262, 10.45], [1.164, 3.356, 14.231], [1.253, 4.799, 7.936], [2.947, 8.28, 12.51], [5.377, 1.943, 23.574], [7.978, 8.971, 21.204], [6.842, 1.941, 24.967], [1.713, 7.499, 20.752], [9.24, 3.683, 21.65], [0.124, 5.444, 23.577], [0.124, 8.948, 23.574], [0.127, 1.947, 23.584], [8.1, 8.957, 23.376], [2.888, 7.197, 25.333], [0.269, 7.199, 17.973], [9.094, 1.901, 19.6], [6.78, 9.003, 19.446], [5.694, 3.689, 25.396], [2.851, 8.958, 23.378], [-0.003, 0.4, 19.928], [6.472, 5.372, 19.678], [2.886, 3.695, 25.344], [4.264, 7.192, 23.868], [6.846, 5.44, 24.966], [3.978, 1.838, 19.764], [0.449, 7.196, 25.386], [8.102, 1.944, 23.385], [4.258, 0.194, 23.866], [5.244, 3.682, 19.817], [4.139, 8.915, 19.692], [0.501, 0.152, 18.07], [9.508, 0.196, 23.869], [4.095, 0.196, 21.745], [5.51, 7.25, 19.613], [2.992, 8.938, 21.321], [5.699, 7.191, 25.392], [2.779, 5.628, 21.215], [5.425, 0.174, 19.665], [6.847, 8.945, 24.963], [2.764, 1.777, 21.277], [9.312, 0.282, 21.736], [1.679, -0.062, 20.959], [1.596, 5.444, 24.963], [5.374, 8.943, 23.578], [1.595, 1.945, 24.971], [8.134, 3.695, 25.34], [1.155, 2.286, 20.199], [0.442, 0.194, 25.395], [6.802, 0.162, 21.354], [9.581, 8.958, 19.882], [5.543, 7.144, 17.649], [5.129, 3.692, 17.854], [8.133, 0.193, 25.341], [9.316, 7.113, 21.722], [3.682, 3.72, 21.571], [7.804, 5.416, 21.274], [5.691, 0.194, 25.392], [4.067, 7.19, 21.776], [2.884, 0.196, 25.34], [0.446, 3.698, 25.398], [9.511, 7.196, 23.864], [7.81, 1.961, 21.257], [-0.042, 6.981, 19.885], [9.51, 3.693, 23.872], [-0.081, 3.694, 17.701], [8.101, 5.446, 23.38], [8.138, 7.198, 25.333], [2.854, 5.441, 23.38], [1.595, 8.948, 24.961], [2.851, 1.948, 23.386], [4.258, 3.69, 23.871], [9.064, 5.448, 19.628], [5.375, 5.439, 23.581], [-0.245, 3.687, 19.641], [6.815, 7.258, 21.298], [6.64, 3.68, 21.507], [3.456, 1.587, 13.66], [9.471, 2.318, 12.895], [7.463, 5.283, 17.364], [-0.181, 1.636, 16.134], [5.164, 0.271, 17.719], [1.096, 5.12, 20.262], [7.108, 4.574, 12.48], [2.842, 2.005, 17.541], [0.26, 5.542, 15.965], [4.389, 4.055, 11.767], [8.746, 8.996, 17.402], [7.136, 1.941, 17.149], [3.452, 5.513, 17.167], [2.396, 8.868, 17.636], [3.618, 6.295, 9.902], [3.96, 5.622, 19.665], [5.485, 9.033, 15.893], [6.49, 2.002, 19.638]]}, "run_times": ["melt and quench of 2 cells with the learned potential PET-MAD, 64 runs (162 atoms): 3,650 to 7,437 s each on 4 vCPUs (AMD EPYC).", "r²SCAN relaxation, 106 runs (162 atoms): 187 to 972 s each on 16 vCPUs (AMD EPYC, Intel Xeon).", "HSE06 single point, 4 runs (162 atoms): 448 to 1,031 s each on 16 vCPUs (AMD EPYC, Intel Xeon).", "r²SCAN relaxation (162 atoms): 435 s on 16 vCPUs (AMD EPYC)."]}